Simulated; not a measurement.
{"formula": "EuMnO3", "space_group": "Pnma", "property": "the elastic constants, and the bulk, shear and Young's moduli", "method": {"name": "small strains, starting from the crystal as relaxed in r²SCAN+U (U = 1.7 eV on Mn)", "program": "our DFT code", "run_in": "r²SCAN+U", "as_run": ["Our DFT code strained the relaxed crystal, in r²SCAN+U."], "in_general": "The cell is strained slightly along each independent direction, its atoms are relaxed, and the elastic constants are read from the stresses, in the ground state's own method and magnetic order. The moduli are Hill's means for a dense polycrystal at 0 K. They say how a perfect crystal gives at first, and nothing of when it yields or breaks. Our DFT code, VASP or ABINIT gives the forces and stresses, and our own scripts fit the constants to them. Outside our DFT code they also relax the atoms, and they correct VASP's stress for its cutoff."}, "notes": ["Our DFT code strained the relaxed crystal, in r²SCAN+U."], "values": {"bulk_modulus_in_GPa": 177, "shear_modulus_in_GPa": 78, "Young's_modulus_in_GPa": 204}, "structure": {"cell": {"a": 5.463, "b": 7.689, "c": 5.417}, "sites": [["Eu", "4c", 0.037, 0.25, 0.4944], ["Mn", "4a", 0, 0, 0], ["O", "4c", 0.4858, 0.25, 0.5696], ["O", "8d", 0.2091, 0.5359, 0.71]], "relaxed_in": "r²SCAN+U (U = 1.7 eV on Mn)", "starting_structure": "a measured one from the Crystallography Open Database"}, "notes_on_the_results": {"notes": ["Elastic constants in GPa (atoms relaxed under strains of about 2%, x along a and y in the plane of a and b): C₁₁ = 238, C₁₂ = 131, C₁₃ = 119, C₂₂ = 275, C₂₃ = 151, C₃₃ = 286, C₄₄ = 96.3, C₅₅ = 64.5, C₆₆ = 105.", "A polycrystal, by Hill's mean: bulk modulus 177 GPa, shear modulus 77.8 GPa, Young's modulus 204 GPa, Poisson's ratio 0.31."]}, "run_times": {"this_calculation": ["Our DFT code, r²SCAN+U relaxation in a fixed cell for the elastic constants, 7 runs (20 atoms, 1,056 k-points, spin-polarised): from 10 min (4 steps) to 39 min (7 steps) on 16 vCPUs, summing to 3.0 h."]}}